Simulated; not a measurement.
{"material": "amorphous SiO₂/largely crystalline HfO₂ with an oxide layer of 75% La and 25% Lu", "family": "dipole layers between amorphous silica and largely crystalline hafnia", "design": {"dopant": "Lu", "codopant": "La", "share": 75}, "added_cations_1e14_per_cm2": {"La": 5.44, "Lu": 1.81}, "method": "Learned potentials made this structure. NEP89 quenched the two films, and PET-MAD relaxed them, and then, with every mass set to 25 u, melted the middle of the stack at 5000 K, held it at 3200 K for 4.5 ps, cooled it to 1400 K in 9 ps and then to 100 K, and relaxed it. r²SCAN at 500 eV (PAW, Γ point, dipole correction) then relaxed it for up to 12 steps, towards 0.12 eV/Å. Atoms tagged 0 stayed where the potentials put them, and those tagged 2 moved as one body. The undoped stacks' and crystalline oxides' values were calculated beforehand in the DFT code, with the same PAW files. A threshold shift is the vacuum step of a blank, which is the same stack with a layer of HfO₂, less this stack's.", "check_against_measurements": "This method missed its check: for six elements, differences between mean shifts were 0.32 V off, where 0.25 was allowed and predicting no change gives 0.44. That supports a large change's direction, and not its size. The other quantities are unchecked. No measured shift was compared for Lu.", "limits": "There is no silicon channel, gate metal or fixed charge, and the layer was put at the interface by hand. The potentials have no explicit long-range electrostatics. PET-MAD's energies favour large dipoles more than r²SCAN's do, so it probably exaggerates differences between layers. The slab's free faces can set its gap. The melt's height is fixed by an assumed volume for each oxide, which the added thickness mostly repeats.", "note": "This is one small glass. Its step scatters from glass to glass by 0.6 to 1.2 V, depending on the layer, so only the mean of many is a prediction. A state's shares are as the DFT code divides it among the atoms, and another division would give other shares.", "zero_of_the_shifts": "The blank only adds HfO₂ to HfO₂, which should shift nothing, yet its vacuum step lies 0.26 ± 0.05 V from that of the stack with no layer, for an unknown cause. So the zero of these shifts is unsure by about that much, and those from the blank were mostly more negative than the measured ones.", "threshold_shift_of_all_cells_V": {"mean": -0.518, "standard_error": 0.065, "cells": 128, "mean_from_the_stack_with_no_layer": -0.254}, "r2SCAN": {"vacuum_step_hafnia_less_silica_eV": -1.711, "slab_gap_eV": 4.107, "highest_filled_state_shares": {"O": 0.93, "Si": 0.03, "Hf": 0.0, "La": 0.03, "Lu": 0.01}, "lowest_empty_state_shares": {"O": 0.4, "Si": 0.0, "Hf": 0.6, "La": 0.0, "Lu": 0.0}, "threshold_shift_V": 0.977, "largest_force_left_eV_per_angstrom": 0.075, "dopants": {"La": {"effective_coordination_number": 4.97, "oxygen_bond_angstrom": 2.422, "share_of_its_oxygens_on_Si": 0.5, "share_of_its_oxygens_on_Hf": 0.54}, "Lu": {"effective_coordination_number": 4.58, "oxygen_bond_angstrom": 2.156, "share_of_its_oxygens_on_Si": 0.33, "share_of_its_oxygens_on_Hf": 0.56}}, "Si_O_Si_bridges": 42, "oxygens_on_one_Si": 12, "O_O_bonds": 0}, "structure_from_the_learned_potentials": {"cell_angstrom": [10.5, 10.5, 30.0], "elements": "O O Si O O O O O O O Si O O O Si Si O O Si Si O O Si Si O O Si O Si Si O Si Si Si Si Si O Si Si O Si O Si O O O O O Si O O O O O O Si O O O O O O O Si O O Si O O O O O O Hf Hf Hf O O O Hf O O O O O Hf O O O Hf Hf Hf O O O Hf O O O O O Hf O O O O O O O Hf O O O O Hf O Hf O O Hf Hf O O O Hf O O O O O Hf O Hf Hf Hf Hf O Hf O O O Hf O Hf O O O O O O La O Lu La O O La La O La O La O Lu", "tags": "10100010110100101111011010000011100011111111101011110000100000100001011122112221211122111112122221211212212122121111121221112222222111121112222111111111111111111111", "positions_angstrom": [[8.288, 9.204, 10.201], [10.096, 2.97, 6.391], [1.232, 9.697, 11.607], [10.276, 7.886, 8.514], [8.275, 9.634, 7.871], [0.673, 5.413, 7.632], [8.166, 4.016, 10.786], [6.567, 9.819, 5.726], [1.179, 6.226, 10.064], [1.22, 0.487, 12.534], [7.968, 6.648, 6.74], [9.349, 9.011, 14.428], [10.433, 0.871, 7.935], [6.603, 4.826, 8.732], [6.515, 7.076, 12.327], [10.237, 1.318, 6.381], [6.293, 0.052, 15.174], [8.749, 1.455, 10.088], [7.975, 0.243, 10.819], [2.147, 5.384, 11.064], [8.426, 7.992, 5.884], [3.928, 1.865, 11.389], [5.556, 2.004, 11.655], [3.906, 7.888, 8.29], [3.462, 6.378, 11.396], [9.047, 0.356, 5.756], [1.273, 0.52, 8.766], [5.052, 3.951, 6.91], [8.095, 9.594, 6.258], [8.754, 8.41, 8.822], [5.747, 3.566, 11.114], [3.843, 7.972, 11.296], [3.204, 2.569, 10.077], [2.573, 0.771, 6.226], [4.541, 2.48, 7.361], [5.128, 10.182, 6.391], [2.62, 8.853, 11.846], [4.003, 6.778, 16.065], [9.112, 9.052, 12.841], [7.898, 7.91, 12.658], [6.756, 4.633, 10.359], [5.261, 8.111, 12.09], [6.336, 1.633, 14.816], [2.832, 4.119, 10.289], [1.724, 4.895, 12.522], [2.347, 10.496, 7.662], [5.912, 1.988, 13.24], [4.578, 6.407, 8.141], [9.312, 3.0, 10.24], [0.005, 3.032, 11.258], [6.595, 6.103, 11.035], [6.424, 0.813, 10.929], [7.896, 7.128, 8.309], [5.435, 1.147, 7.073], [3.135, 2.264, 6.565], [9.962, 4.317, 7.353], [8.514, 10.498, 12.342], [4.354, 2.448, 8.968], [2.32, 7.533, 8.051], [6.473, 6.124, 6.383], [8.878, 5.3, 6.63], [1.109, 0.936, 5.546], [4.123, 8.44, 9.776], [0.96, 6.769, 8.526], [9.624, 3.639, 8.8], [4.681, 8.892, 7.276], [5.628, 5.337, 7.533], [1.898, 1.818, 9.514], [3.78, 10.468, 5.467], [10.47, 8.711, 12.018], [2.985, 6.594, 14.81], [1.052, 9.964, 9.979], [5.663, 5.688, 22.522], [6.918, 2.186, 24.104], [9.398, 2.159, 16.561], [5.974, 2.392, 20.366], [8.386, 5.69, 22.709], [5.664, 2.187, 22.522], [5.626, 0.437, 24.479], [3.163, 7.393, 19.282], [5.624, 7.443, 24.478], [2.564, 3.875, 17.166], [0.666, 1.505, 15.725], [2.008, 5.434, 19.295], [0.371, 3.939, 24.47], [9.502, 7.438, 22.997], [4.871, 5.388, 16.03], [9.771, 4.083, 16.238], [4.98, 2.667, 18.646], [3.088, 0.31, 19.299], [8.473, 0.416, 18.861], [6.92, 9.185, 24.104], [4.45, 9.111, 18.944], [3.138, 2.189, 22.718], [5.666, 9.184, 22.52], [9.5, 3.938, 22.996], [0.372, 0.438, 24.471], [7.03, 7.4, 20.086], [8.388, 9.188, 22.71], [6.982, 4.106, 20.109], [9.87, 5.841, 18.729], [4.25, 7.441, 23.008], [9.689, 9.142, 18.829], [8.067, 7.437, 24.527], [2.812, 3.939, 24.53], [4.536, 7.459, 20.888], [5.624, 3.941, 24.479], [1.633, 0.3, 20.713], [8.065, 3.938, 24.522], [1.663, 9.187, 24.104], [2.325, 2.328, 19.512], [0.37, 7.438, 24.471], [1.705, 7.456, 20.686], [8.941, 0.13, 16.799], [5.899, 5.747, 20.462], [7.755, 2.37, 15.235], [0.474, 2.026, 20.356], [0.414, 5.682, 22.514], [10.2, 3.886, 20.824], [1.664, 5.686, 24.102], [6.919, 5.688, 24.103], [9.664, 7.428, 20.845], [4.494, 0.472, 20.771], [4.645, 5.694, 18.916], [9.501, 0.439, 22.998], [3.136, 9.191, 22.718], [2.812, 0.439, 24.533], [3.136, 5.69, 22.716], [0.411, 2.186, 22.516], [8.067, 0.437, 24.525], [4.252, 0.439, 23.009], [9.619, 0.449, 20.787], [8.588, 7.346, 18.556], [0.501, 9.122, 20.396], [5.946, 9.224, 20.286], [4.252, 3.941, 23.007], [6.978, 0.578, 20.333], [3.399, 3.961, 18.98], [7.728, 2.152, 18.058], [0.413, 9.184, 22.516], [8.384, 2.188, 22.71], [1.665, 2.188, 24.102], [2.81, 7.439, 24.531], [0.388, 5.787, 20.45], [5.199, 2.397, 15.736], [1.915, 9.134, 18.836], [2.804, 3.043, 14.194], [5.062, 8.045, 16.058], [9.602, 7.539, 16.69], [6.991, 9.439, 18.388], [0.237, 9.526, 16.349], [10.227, 1.694, 18.528], [2.948, 2.181, 16.056], [7.458, 7.637, 15.344], [2.923, 7.049, 17.289], [7.329, 6.368, 17.351], [6.522, 4.036, 17.106], [0.807, 5.546, 16.792], [6.266, 6.266, 13.699], [0.777, 2.586, 13.262], [4.462, 3.919, 20.909], [3.974, 4.885, 13.651], [3.454, 0.465, 17.282], [5.327, 9.919, 16.946]]}, "structure_after_r2SCAN": {"cell_angstrom": [10.5, 10.5, 30.0], "elements": "O O Si O O O O O O O Si O O O Si Si O O Si Si O O Si Si O O Si O Si Si O Si Si Si Si Si O Si Si O Si O Si O O O O O Si O O O O O O Si O O O O O O O Si O O Si O O O O O O Hf Hf Hf O O O Hf O O O O O Hf O O O Hf Hf Hf O O O Hf O O O O O Hf O O O O O O O Hf O O O O Hf O Hf O O Hf Hf O O O Hf O O O O O Hf O Hf Hf Hf Hf O Hf O O O Hf O Hf O O O O O O La O Lu La O O La La O La O La O Lu", "tags": "10100010110100101111011010000011100011111111101011110000100000100001011122112221211122111112122221211212212122121111121221112222222111121112222111111111111111111111", "positions_angstrom": [[8.248, 9.209, 10.188], [10.096, 2.97, 6.391], [1.198, 9.669, 11.598], [10.276, 7.886, 8.514], [8.275, 9.634, 7.871], [0.673, 5.413, 7.632], [8.141, 4.009, 10.782], [6.567, 9.819, 5.726], [1.156, 6.234, 10.064], [1.163, 0.44, 12.547], [7.968, 6.648, 6.74], [9.287, 9.028, 14.386], [10.433, 0.871, 7.935], [6.603, 4.826, 8.732], [6.478, 7.078, 12.31], [10.237, 1.318, 6.381], [6.17, 0.13, 15.186], [8.679, 1.454, 10.042], [7.92, 0.247, 10.795], [2.13, 5.385, 11.046], [8.426, 7.992, 5.884], [3.886, 1.875, 11.377], [5.508, 2.019, 11.645], [3.906, 7.888, 8.29], [3.45, 6.371, 11.379], [9.047, 0.356, 5.756], [1.273, 0.52, 8.766], [5.052, 3.951, 6.91], [8.095, 9.594, 6.258], [8.754, 8.41, 8.822], [5.712, 3.576, 11.101], [3.817, 7.969, 11.289], [3.186, 2.578, 10.058], [2.573, 0.771, 6.226], [4.541, 2.48, 7.361], [5.128, 10.182, 6.391], [2.587, 8.833, 11.848], [3.854, 6.838, 16.011], [9.07, 9.055, 12.796], [7.856, 7.923, 12.618], [6.733, 4.633, 10.355], [5.227, 8.117, 12.09], [6.214, 1.707, 14.817], [2.808, 4.126, 10.263], [1.681, 4.893, 12.491], [2.347, 10.496, 7.662], [5.844, 2.031, 13.231], [4.578, 6.407, 8.141], [9.266, 2.984, 10.213], [-0.026, 2.986, 11.208], [6.569, 6.103, 11.025], [6.372, 0.818, 10.933], [7.896, 7.128, 8.309], [5.435, 1.147, 7.073], [3.135, 2.264, 6.565], [9.962, 4.317, 7.353], [8.479, 10.51, 12.314], [4.354, 2.448, 8.968], [2.32, 7.533, 8.051], [6.473, 6.124, 6.383], [8.878, 5.3, 6.63], [1.109, 0.936, 5.546], [4.111, 8.448, 9.775], [0.96, 6.769, 8.526], [9.624, 3.639, 8.8], [4.681, 8.892, 7.276], [5.628, 5.337, 7.533], [1.885, 1.83, 9.492], [3.78, 10.468, 5.467], [10.424, 8.686, 11.98], [2.812, 6.601, 14.787], [1.044, 9.966, 9.977], [5.495, 5.748, 22.479], [6.75, 2.246, 24.06], [9.262, 2.224, 16.531], [5.797, 2.44, 20.326], [8.218, 5.75, 22.666], [5.496, 2.246, 22.478], [5.458, 0.497, 24.435], [3.004, 7.454, 19.25], [5.456, 7.502, 24.435], [2.442, 3.97, 17.118], [0.551, 1.549, 15.707], [1.864, 5.496, 19.282], [0.203, 3.998, 24.427], [9.335, 7.498, 22.953], [4.744, 5.466, 15.986], [9.692, 4.135, 16.2], [4.8, 2.686, 18.614], [2.919, 0.382, 19.267], [8.31, 0.476, 18.811], [6.752, 9.244, 24.06], [4.295, 9.176, 18.919], [2.971, 2.249, 22.674], [5.499, 9.243, 22.477], [9.333, 3.998, 22.952], [0.204, 0.497, 24.428], [6.864, 7.453, 20.055], [8.22, 9.247, 22.666], [6.802, 4.156, 20.047], [9.72, 5.924, 18.69], [4.082, 7.501, 22.965], [9.532, 9.213, 18.796], [7.9, 7.496, 24.483], [2.645, 3.998, 24.487], [4.368, 7.504, 20.847], [5.457, 4.0, 24.435], [1.47, 0.363, 20.677], [7.898, 3.998, 24.479], [1.495, 9.247, 24.06], [2.149, 2.398, 19.471], [0.203, 7.498, 24.428], [1.539, 7.524, 20.646], [8.8, 0.201, 16.756], [5.736, 5.8, 20.419], [7.621, 2.455, 15.235], [0.305, 2.089, 20.313], [0.246, 5.742, 22.471], [10.029, 3.947, 20.786], [1.496, 5.746, 24.059], [6.752, 5.748, 24.06], [9.5, 7.49, 20.81], [4.323, 0.537, 20.741], [4.502, 5.735, 18.869], [9.334, 0.499, 22.954], [2.968, 9.25, 22.674], [2.644, 0.499, 24.49], [2.969, 5.75, 22.673], [0.243, 2.246, 22.472], [7.9, 0.497, 24.482], [4.084, 0.499, 22.966], [9.45, 0.517, 20.75], [8.436, 7.424, 18.517], [0.34, 9.186, 20.353], [5.794, 9.271, 20.243], [4.085, 4.0, 22.963], [6.8, 0.629, 20.272], [3.237, 4.025, 18.941], [7.606, 2.221, 18.031], [0.245, 9.243, 22.472], [8.216, 2.247, 22.666], [1.497, 2.248, 24.059], [2.643, 7.498, 24.488], [0.224, 5.846, 20.402], [5.066, 2.481, 15.71], [1.757, 9.197, 18.797], [2.735, 3.031, 14.161], [4.893, 8.116, 15.964], [9.468, 7.602, 16.665], [6.847, 9.469, 18.333], [0.139, 9.617, 16.314], [10.076, 1.747, 18.492], [2.807, 2.237, 16.045], [7.354, 7.717, 15.296], [2.804, 7.122, 17.257], [7.187, 6.443, 17.311], [6.367, 4.12, 17.103], [0.668, 5.655, 16.744], [6.238, 6.28, 13.689], [0.729, 2.564, 13.208], [4.296, 3.979, 20.869], [3.906, 4.892, 13.656], [3.277, 0.499, 17.241], [5.149, 9.96, 16.915]]}, "run_times": ["melt and quench of 2 cells with the learned potential PET-MAD, 64 runs (164 atoms): 2,238 to 6,788 s each on 4 vCPUs (AMD EPYC, Intel Xeon).", "r²SCAN relaxation, 128 runs (164 atoms): 142 to 1,430 s each on 16 vCPUs (AMD EPYC, Intel Xeon).", "HSE06 single point, 4 runs (164 atoms): 454 to 847 s each on 16 vCPUs (AMD EPYC, Intel Xeon)."]}